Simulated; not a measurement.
{"formula": "CaZnGe2O6", "space_group": "C2/c", "property": "point defect", "of": {"defect": "Ca on Zn's site"}, "method": {"name": "r²SCAN supercell at one k-point, searched from several starting structures in PBEsol, corrected for its size, and set against HSE06's band edges", "program": "VASP 6.6.1, with our DFT code for the band edges and the permittivity, and pydefect 0.10.1 for the correction"}, "notes": ["Charges from +2 to −2 were calculated, in a supercell of 80 atoms whose images lie 10.2 Å apart. There, at one mean-value k-point, away from Γ, VASP relaxed 17 defect structures with PBEsol, and then, with r²SCAN, the best at each charge that the defect held. A relaxation stops, often at its first step in the second functional, once it is predicted to gain under 4 meV more in the first or 8 meV in the second, and that gain is counted. One that runs out of steps may have up to 50 meV left. The size correction (after Kumagai and Oba) uses a static permittivity of 9.9 to 10.4 by axis.", "O₂ is taken as no richer than at 1000 K and 1 bar, and all else is at 0 K.", "An electron that might trap itself beside it wasn't sought. Only the nearest neighbours are listed, so longer bonds may be left out. HSE06 often makes so wide a gap too narrow, by a few tenths of an eV or, in the widest, by over 2 eV, so levels may lie further from one edge or both than is given, and one just inside the true gap may be missed. The edges' error also passes into the formation energies of charged states, and of those with a shallow or localised carrier.", "The remaining notes are on the crystal's structure and ground state.", "The gap in r²SCAN is typically 20 to 30% too narrow, by our tests."], "caution": "Some of these results are doubtful; see the notes after them.", "structure": {"cell": {"a": 10.173, "b": 8.958, "c": 5.434, "beta": 105.26}, "sites": [["Ca", "4e", 0, 0.1956, 0.25], ["Zn", "4e", 0, 0.5916, 0.25], ["Ge", "8f", 0.2157, 0.0986, 0.7732], ["O", "8f", 0.1085, 0.4076, 0.1343], ["O", "8f", 0.1372, 0.2631, 0.6564], ["O", "8f", 0.1413, 0.0294, 0.0153]], "relaxed_in": "r²SCAN", "starting_structure": "a measured one from the Crystallography Open Database"}, "values": {"host_band_gap_eV": 4.5, "stable_charges": [0], "transition_levels": [], "formation_energy_with_fermi_level_at_valence_band_top_eV": {"0": 0.43}, "formation_energy_with_fermi_level_in_mid_gap_eV": 0.43, "growth_for_these_energies": {"favours_the_defect": "most", "chemical_potentials_from_elements_at_0_K_eV": {"Ca": -5.98, "Zn": -2.24}, "in_equilibrium_with": ["the phases into which the crystal would decompose, in its place", "solid CaGe₂O₅ from the Materials Project", "solid CaGeO₃ from the Materials Project", "solid Zn₂GeO₄ from Alexandria"]}}, "ground_state": {"method": "r²SCAN", "program": "our DFT code", "energy_above_hull_meV_per_atom": 10, "magnetic_order": "none"}, "notes_on_the_results": {"notes": ["Aligned by the mean electrostatic potential, HSE06's valence-band top lies 0.88 eV below r²SCAN's, and its conduction-band bottom 0.34 eV above r²SCAN's, whose gap is 3.28 eV with the supercell's settings. Unless it is said below, a deep level stays put while those edges move, so its depth changes by that edge's shift.", "At a charge of 0, it has 6 O at 2.22 to 2.29 Å, where Zn had 6 O at 2.07 to 2.17 Å. At a charge of +1 the defect has the localised hole. 60% of its orbital is on one O, with 14% on another O and 8% on one Zn nearby. The first O's bond to Ge, of 1.73 Å, lengthens by 0.07 Å, its bond to Zn, of 2.06 Å, lengthens by 0.18 Å, and its bond to Ca, of 2.35 Å, lengthens by 0.12 Å. Farther out, one O at 3.07 Å moves most, by 0.24 Å inwards.", "These energies put the crystal 10 meV per atom above its competing phases of other formulas, which is within the functional's error, so it is taken as level with them, which narrows the chemical potentials' range or fixes them.", "The following capture's numbers are only for information, and aren't settled, since the energy of one of its two charges isn't. At a charge of +1 the defect can capture an electron from the conduction-band bottom, which frees 4.00 eV. The atoms then move, by 2.6 amu^½ Å in mass-weighted distance, and give 0.96 eV to phonons, so the emission peaks at 3.03 eV. Of that relaxation, 0.33 eV is the correction for the cell's size, mostly for the ions' polarisation beyond it. The motion and its forces are only those within the cell. By the forces that set off that motion, the phonons' mean energy is 58 meV, and so the Huang–Rhys factor is 17. That makes the band 0.56 eV wide at half its height in the cold, and 0.62 eV at 300 K. The two states' parabolas cross 2.4 eV up, which is the classical barrier to capture without light. Any error in HSE06's gap passes into these energies.", "A hole traps itself beside it by 0.51 eV, and in the perfect crystal by 0.47 eV, so the defect hardly binds it, and the energy and levels at a charge of +1 aren't counted.", "These numbers aren't settled, and are only for information. With the Fermi level at the valence-band top, the formation energy came out at −0.07 eV at a charge of +1. A localised carrier's energy is from an orbital of the distorted cell without it, and moves with its band edge from r²SCAN to HSE06. Counted from the valence-band top, the runs put the level (+1/0) at 0.51 eV."], "on_the_method": {"known_error": "This sort of defect wasn't checked systematically, but donors' levels deeper than 0.1 eV were 0.4 eV from measured ones on average, and anion vacancies' 0.6 eV; formation energies were 0.5 eV off for Schottky and Frenkel pairs, nearly all in halides, and a like calculation of neutral oxygen vacancies was 0.8 eV off."}}, "run_times": {"this_property": ["Our DFT code, r²SCAN single point (20 atoms, 45 k-points): 20 s on 4 vCPUs (Intel Xeon Platinum 8488C).", "Our DFT code, HSE06 single point with band energies (20 atoms, 30 k-points, bands at 1 k-point): 74 s on 16 vCPUs (Intel Xeon).", "Our DFT code, r²SCAN single point with band energies (20 atoms, 90 k-points, bands at 4 k-points): 11 s on 4 vCPUs (AMD EPYC).", "Our DFT code, r²SCAN DFPT Γ-point phonons, permittivity and Born charges with their ground state (20 atoms, 45 k-points, further k-points of its own for the field's response): 44 s on 16 vCPUs (AMD EPYC).", "pydefect, finite-size charge corrections, 19 runs: 2 to 4 s each on 4 vCPUs (AMD EPYC), summing to 49 s.", "Its runs, timed or not, include those on the perfect crystal, and any on an element, but not those behind its hull of competing phases."]}}